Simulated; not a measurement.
{"formula": "CrNb2O6", "space_group": "C2/c", "property": "magnetic ordering temperature, exchange couplings and magnons", "method": {"name": "r²SCAN linear response, with a classical Monte Carlo", "program": "The DFT code and UppASD 6.0.2", "known_error": "On insulators it came within a fifth of the measured ordering temperature for 10 of 16 in our first test, but within a quarter for only 3 of 11 in a second, where it gave 0.5 to 5 times the measured one."}, "notes": ["The spins are turned slightly, with all the electrons free to relax, and the energy is mapped on E = −Σ J e·e over pairs of unit vectors, so a positive J favours parallel spins.", "The response is on a k-mesh of 45 points, with 372 empty bands and a smearing of 0.05 eV.", "The response leaves out the U with which the crystal was relaxed.", "The Curie–Weiss temperature is much rougher than an ordering temperature, and can have the wrong sign where couplings compete.", "A coupling's neighbours are the number of such pairs that an atom of its first site has, on average.", "With the same couplings, quantum spins S would have mean-field and Curie–Weiss temperatures (S + 1)/S times as large as these classical ones.", "For Cr, Mn, Fe and Ni, r²SCAN's couplings are about 1.1 to 1.7 times too strong (judging by Alaei et al., arXiv:2504.15764). Classical spins order too low, which partly hides that in the temperature.", "The remaining notes are on the crystal's structure and ground state.", "In our tests on oxides, the gap in r²SCAN with a U missed measured ones by 0.5 eV on average, and was about as often too wide as too narrow.", "r²SCAN+U can choose the wrong magnetic order, or give one to a crystal that really has none."], "caution": "Some of these results are doubtful; see the notes after them.", "structure": {"cell": {"a": 17.575, "b": 4.744, "c": 5.741, "beta": 99.62}, "sites": [["Cr", "4e", 0, 0.004, 0.25], ["Nb", "8f", 0.1712, 0.249, 0.6391], ["O", "8f", 0.0776, 0.0493, 0.5381], ["O", "8f", 0.1403, 0.4801, 0.8587], ["O", "8f", 0.2231, 0.0411, 0.3514]], "relaxed_in": "r²SCAN+U (U = 1 eV on Cr)", "starting_structure": "a calculated one from the Open Quantum Materials Database"}, "values": {"neel_temperature_K": 39, "mean_field_temperature_K": 267, "curie_weiss_temperature_K": -266, "model_keeps_the_order": true, "magnon_bandwidth_meV": 35, "fastest_magnon_speed_km_per_s": 15, "mean_spins_with_what_they_induce_μB": {"Cr": 3.95}, "chief_couplings": [{"pair": "Cr–Cr", "distance_Å": 2.87, "neighbours": 2, "spins": "opposed", "J_meV": -33.2}, {"pair": "Cr–Cr", "distance_Å": 4.74, "neighbours": 2, "spins": "opposed", "J_meV": -1.3}, {"pair": "Cr–Cr", "distance_Å": 5.74, "neighbours": 2, "spins": "parallel", "J_meV": 0.45}, {"pair": "Cr–Cr", "distance_Å": 9.1, "neighbours": 2, "spins": "half opposed", "J_meV": -0.05}, {"pair": "Cr–Cr", "distance_Å": 9.1, "neighbours": 4, "spins": "half opposed", "J_meV": -0.01}]}, "ground_state": {"method": "r²SCAN+U", "program": "dft", "energy_above_hull_meV_per_atom": 50, "magnetic_order": "antiferromagnetic"}, "notes_on_the_results": {"notes": ["In this calculation it is an insulator.", "All of one atom's couplings add up to: Cr +69.0 meV. In such a sum each counts as positive where it favours this order. The model fades them out between 7 and 14 Å, and each sum is of the faded ones, though the chief couplings are given whole. In the model, parallel spins lie 69 meV per spin above this order, with the structure held.", "In the model this order is stable against every small turn, so no spiral, canting or other order lies lower.", "In one direction its order has next to no stiffness, since its layers or chains are hardly coupled or since couplings cancel, and a lone layer or chain of such spins never quite orders. So the Monte Carlo's figure is only an estimate: the temperature at which the order spreads across the finite sample that was simulated, or across one of its layers. Whether and where the real crystal orders would depend on its anisotropy and on quantum fluctuations, which are left out.", "The magnons are from linear spin-wave theory without anisotropy. The long waves' speed in the slowest direction couldn't be settled.", "The remaining notes are on the crystal's structure and ground state.", "Another structure of this formula, one built by analogy with a form of CrTa₂O₆, in space group P4_2/mnm, lies 46 meV per atom below the crystal."]}, "run_times": {"this_property": ["r²SCAN single point (36 atoms, 36 k-points, spin-polarised, light settings): 28 s on 16 vCPUs (AMD EPYC).", "r²SCAN single point with exchange couplings (36 atoms, 45 k-points, spin-polarised): 5.9 min on 32 vCPUs (AMD EPYC).", "UppASD, classical Heisenberg Monte Carlo temperature scan with the model's ground state and spin waves (4 spins and 192 couplings per cell, supercells of some thousands of spins): 28 s on 16 vCPUs (AMD EPYC).", "Together these used 3.4 vCPU-hours."]}}